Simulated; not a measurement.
{"formula": "NH4B6PO10(OH)4·H2O", "space_group": "P-1", "property": "Bader charges", "method": {"name": "r²SCAN+rVV10, with Bader's analysis of the density", "program": "our DFT code", "known_error": "In our tests on over 100 crystals, our DFT code's and VASP's mean charges of an element differed by 0.01 e in the median, and by about 0.3 e at most, in perchlorates, where our DFT code's match a calculation with all the electrons."}, "notes": ["Sites are numbered by element in the order of the structure's list, and are given only where an element's atoms differ by 0.05 e or more.", "A Bader charge is not an oxidation state: in a salt it's usually smaller, and in an alloy it also counts how the atoms share the space.", "Our own script averages the atoms' charges, and gives any maximum of the density on a bond between two like atoms of a non-metal or metalloid to those atoms.", "The remaining notes are on the crystal's structure and ground state.", "The gap in r²SCAN+rVV10 is typically 20 to 30% too narrow, by our tests."], "values": {"mean_charges_e": {"N": -1.18, "H": 0.59, "B": 2.44, "P": 3.92, "O": -1.55}, "charges_of_unlike_sites_e": {"H1": 0.53, "H2": 0.51, "H3": 0.61, "H4": 0.64, "H5": 0.65, "H6": 0.5, "H7": 0.51, "H8": 0.63, "H9": 0.65, "H10": 0.64, "O1": -1.63, "O2": -1.45, "O3": -1.6, "O4": -1.62, "O5": -1.47, "O6": -1.23, "O7": -1.6, "O8": -1.63, "O9": -1.63, "O10": -1.46, "O11": -1.6, "O12": -1.62, "O13": -1.61, "O14": -1.45, "O15": -1.62}, "mean_basin_volumes_Å3": {"N": 15.4, "H": 2.1, "B": 1.4, "P": 2.6, "O": 16.5}}, "structure": {"cell": {"a": 7.876, "b": 9.092, "c": 9.866, "alpha": 69.51, "beta": 71.36, "gamma": 68.33}, "sites": [["N", "2i", 0.1387, 0.1287, 0.3523], ["H", "2i", 0.0269, 0.105, 0.3379], ["H", "2i", 0.0898, 0.1873, 0.4351], ["H", "2i", 0.1405, 1.0163, 0.7222], ["H", "2i", 0.1442, 0.5819, 0.4884], ["H", "2i", 0.1341, 0.5858, 0.8551], ["H", "2i", 0.1966, 0.2009, 0.2557], ["H", "2i", 0.2391, 0.0209, 0.3831], ["H", "2i", 0.2865, 0.8732, 0.6588], ["H", "2i", 0.333, 0.3331, 0.0013], ["H", "2i", 0.3947, 0.36, 0.3448], ["B", "2i", 0.0483, 0.7816, 0.0385], ["B", "2i", 0.0883, 0.6615, 0.2924], ["B", "2i", 0.2222, 0.4963, 0.1186], ["B", "2i", 0.2732, 0.4326, 0.7293], ["B", "2i", 0.4446, 0.2831, 0.5445], ["B", "2i", 0.4999, 0.1599, 0.7969], ["P", "2i", 0.2632, 0.9767, 0.0082], ["O", "2i", -0.0122, 0.7804, 0.1944], ["O", "2i", 0.0606, 0.6745, 0.4312], ["O", "2i", 0.1092, 0.1335, 0.0373], ["O", "2i", 0.1309, 0.6184, 0.0166], ["O", "2i", 0.143, 0.5704, 0.759], ["O", "2i", 0.1683, 0.9578, 0.6488], ["O", "2i", 0.1911, 0.8724, 0.9602], ["O", "2i", 0.2165, 0.5221, 0.2511], ["O", "2i", 0.3053, 0.417, 0.5873], ["O", "2i", 0.3217, 0.3449, 0.0996], ["O", "2i", 0.3252, 0.878, 0.155], ["O", "2i", 0.3714, 0.3125, 0.8287], ["O", "2i", 0.4241, 0.0177, 0.8813], ["O", "2i", 0.4798, 0.2722, 0.4037], ["O", "2i", 0.4533, 0.8332, 0.3584]], "relaxed_in": "r²SCAN+rVV10", "starting_structure": "a measured one from the Crystallography Open Database"}, "ground_state": {"method": "r²SCAN+rVV10", "program": "our DFT code", "energy_above_hull_meV_per_atom": 1, "magnetic_order": "none"}, "notes_on_the_results": {"notes": ["The remaining notes are on the crystal's structure and ground state.", "Its volume ends 6% smaller than in the measured structure from which it began. The calculation leaves out thermal and zero-point expansion."]}, "run_times": {"this_property": ["Our DFT code, r²SCAN+rVV10 single point with Bader charges (66 atoms, 80 k-points): 46 s on 16 vCPUs (AMD EPYC)."]}}